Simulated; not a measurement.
{"formula": "C14H20Cl2N4O4", "space_group": "P-1", "property": "band gap under pressure", "method": {"name": "r²SCAN+rVV10, from cells of slightly less and more volume with the shape and atoms relaxed, at 0 K", "program": "dft", "known_error": "In our tests of r²SCAN on nine mostly stiff crystals without moments, the gap's dE/d ln V was on average 1.0 eV from the measured one and its dE/dP 7 meV per GPa, though a soft crystal's error per GPa can be many times that."}, "notes": ["Its molecules, chains or layers are only weakly bound to one another, so the modulus, and any slope per GPa, is rough.", "The remaining notes are on the crystal's structure and ground state.", "In a crystal of molecules, the gap in r²SCAN+rVV10 was typically 35 to 45% narrower than by G₀W₀ in our tests."], "caution": "Some of these results are doubtful; see the notes after them.", "structure": {"cell": {"a": 6.106, "b": 7.533, "c": 10.251, "alpha": 100.26, "beta": 89.11, "gamma": 115.36}, "sites": [["C", "2i", 0.0181, 0.4853, 0.3267], ["C", "2i", 0.0867, 0.3547, 0.9844], ["C", "2i", 0.1489, 0.6961, 0.0658], ["C", "2i", 0.2091, 0.3159, 0.6389], ["C", "2i", 0.2046, 0.8153, 0.4664], ["C", "2i", 0.2334, 0.548, 0.0482], ["C", "2i", 0.298, 0.8991, 0.1376], ["H", "2i", 0.1455, 0.623, 0.7356], ["H", "2i", 0.1523, 0.2406, 0.9746], ["H", "2i", 0.1591, 0.1798, 0.679], ["H", "2i", 0.1367, 0.8576, 0.5603], ["H", "2i", 0.2932, 0.3036, 0.5449], ["H", "2i", 0.2702, 0.2811, 0.2729], ["H", "2i", 0.284, 0.9454, 0.4184], ["H", "2i", 0.3391, 0.4425, 0.7092], ["H", "2i", 0.3415, 0.765, 0.4853], ["H", "2i", 0.4131, 0.5832, 0.0885], ["O", "2i", 0.1957, 0.4505, 0.3437], ["O", "2i", 0.3683, 0.2048, 0.244], ["N", "2i", 0.0057, 0.6542, 0.3818], ["N", "2i", 0.2062, 0.0209, 0.1794], ["Cl", "2i", 0.3913, 0.0306, 0.8344]], "relaxed_in": "r²SCAN+rVV10", "starting_structure": "a measured one from the Crystallography Open Database"}, "values": {"gap_slope_with_pressure_meV_per_GPa": -62.3, "gap_slope_with_log_volume_eV": 0.74, "least_direct_gap_slope_with_log_volume_eV": 0.88, "hydrostatic_bulk_modulus_GPa": 11.9}, "ground_state": {"method": "r²SCAN+rVV10", "program": "dft", "energy_above_hull_meV_per_atom": 317, "band_gap_eV": 2.88, "magnetic_order": "none"}, "notes_on_the_results": {"notes": ["With 2% less and more volume (steps of 0.02 in ln V), and the shape and atoms relaxed, the pressure changes by +0.26 and −0.22 GPa, which is a bulk modulus of 11.9 GPa. Each 1% of volume changes a by 0.35%, b by 0.11% and c by 0.46%, and the angles too.", "The r²SCAN+rVV10 gap changes by −15 meV when squeezed and by +15 meV when stretched, so dE/d ln V is 0.74 eV and dE/dP is −62.3 meV per GPa.", "The least direct gap changes by −18 meV when squeezed and by +17 meV when stretched, so its dE/d ln V is 0.88 eV and its dE/dP is −73.7 meV per GPa.", "A slope of under 1 eV in the volume is within the method's error, so even its sign is unsure.", "The remaining notes are on the crystal's structure and ground state.", "Its volume ends 8% smaller than in the measured structure from which it began. The calculation leaves out thermal and zero-point expansion."]}, "run_times": {"this_property": ["r²SCAN+rVV10 relaxation in a fixed cell, 11 runs (44 atoms, 100 k-points): from 27 s (1 step) to 2.3 min (9 steps) on 16 vCPUs, summing to 15 min.", "r²SCAN+rVV10 single point with band energies, 3 runs (44 atoms, 24 k-points, bands at 78 k-points): 14 to 21 s each on 16 vCPUs, summing to 55 s.", "Together these used 4.2 vCPU-hours."]}}